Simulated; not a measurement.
{"formula": "K4Ru2H7P4O18", "space_group": "P2_1/c", "property": "magnetic ground state among collinear orders", "method": {"name": "r²SCAN", "program": "dft", "known_error": "On insulators without a U in our tests, it told rightly whether a magnet has a net moment or is an antiferromagnet in 124 of 135, missed measured ordered moments by 0.4 μB on average, and gave an order to 9 of 22 that really have none. Its competing phases and elements may have used any of our builds. Put on one zero, their energies agreed within 0.13 meV per atom in nine of ten, but about one magnetic run in fifty ended in another state."}, "notes": ["The moments are spins alone, and a site's is that within a sphere whose radius is about 0.4 of its atom's shortest bond. That holds only a third to three quarters of a 4d or 5d ion's spin.", "This is the lowest state found from 13 collinear starts."], "caution": "Some of these results are doubtful; see the notes after them.", "values": {"magnetic_order": "ferromagnetic", "kind_of_order_is_decided_in_this_method": false, "net_moment_μB_per_formula_unit": 3.0, "magnetisation_T": 0.081, "site_moments_μB": {"Ru": 1.06}}, "structure": {"cell": {"a": 9.085, "b": 9.352, "c": 13.566, "beta": 131.17}, "sites": [["K", "4e", 0.1307, 0.1212, 0.2784], ["K", "4e", 0.2884, 0.7298, 0.1548], ["Ru", "4e", 0.392, 0.0329, 0.8923], ["H", "2a", 0, 0, 0], ["H", "4e", 0.0489, 0.095, 0.6296], ["H", "4e", 0.2239, 0.1207, 0.6306], ["H", "4e", 0.4798, 0.1333, 0.5972], ["P", "4e", 0.2518, 0.135, 0.0358], ["P", "4e", 0.3256, 0.7122, 0.9289], ["O", "4e", 0.0796, 0.1134, 0.0321], ["O", "4e", 0.1667, 0.645, 0.9186], ["O", "4e", 0.1796, 0.0623, 0.6676], ["O", "4e", 0.1845, 0.1022, 0.8989], ["O", "4e", 0.2537, 0.6593, 0.3346], ["O", "4e", 0.3165, 0.2097, 0.5756], ["O", "4e", 0.3986, 0.5961, 0.8847], ["O", "4e", 0.4201, 0.0291, 0.1351], ["O", "4e", 0.5, 0.7367, 0.5698]], "relaxed_in": "r²SCAN", "starting_structure": "a calculated one from the Materials Project"}, "ground_state": {"method": "r²SCAN", "program": "dft", "energy_above_hull_meV_per_atom": 10}, "notes_on_the_results": {"notes": ["The lowest orders that were compared lie within 1 meV per magnetic atom of each other, so in this method the crystal would order only below about 10 K, if at all, unless other pairs of spins couple more strongly.", "The magnetic order is undecided, since the lowest states are too close to rank with confidence. One of them has opposed spins and no net moment, and the values are for another.", "Without a U, the gap in r²SCAN of a compound with moments on an open d shell can be several times too narrow.", "The ground state leaves out spin–orbit coupling, which is strong on Ru, and can change or remove the moments, and with them the order and any gap."]}}